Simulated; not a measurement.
{"formula": "PrOI", "space_group": "P4/nmm", "property": "Seebeck coefficient against doping and temperature", "of": {"carriers": "electrons"}, "method": {"name": "Boltzmann equation at a constant relaxation time, on HSE06's bands without spin–orbit coupling, as our own script fitted them to its levels and r²SCAN's", "program": "Our DFT code and BoltzTraP2 26.3.1", "known_error": "In our only tests with gaps over 1 eV in r²SCAN, on three oxides and TiCoSb, whose gaps reach 2.2 eV, it fell short of all 14 measured coefficients, typically by a third. Those tests were with spin–orbit coupling. Our checks add no k-points between the lines that a note describes, so a value can occasionally be off by several times what they show, above all where many bands cross near an edge, as in a supercell."}, "notes": ["Each mass is that of one parabolic band with as many electrons and the same conductivity or Seebeck coefficient.", "The values without an axis are for grains of all orientations side by side.", "While one sign of carrier conducts, the coefficient depends on how the relaxation time changes with energy, and not on its length. The second set of values has scattering in proportion to the density of states, which in doped crystals missed measurements by more, nearly always falling short, and sometimes had the wrong sign.", "Doping only moves the Fermi level in the static crystal's bands, which is crude at 10²¹ per cm³. Phonon drag and polarons are left out, and whether the crystal can be so doped or so heated isn't calculated.", "The remaining notes are on the crystal's structure and ground state.", "Pr is calculated as trivalent, with its 4f electrons held in the core, so their moment and levels are left out. Its PAW file is pslibrary's, regenerated with an added f projector that was set by agreement with VASP.", "Pr's filled 4f level can really lie above the anions' bands, and narrow the gap greatly.", "The gap in r²SCAN+rVV10 is usually too narrow, unless a real 4f level lies inside it.", "With spin–orbit coupling a gap in r²SCAN+rVV10 is usually too narrow, so it needn't be nearer the real one than the gap without.", "The ground state's values with spin–orbit coupling are our DFT code's without it, plus the changes that VASP finds in r²SCAN, since our DFT code can't add it with our PAW files that hold 4f electrons in the core."], "caution": "Some of these results are doubtful; see the notes after them.", "values": {"net_doping_per_cm3": [1e+18, 1e+19, 1e+20, 1e+21], "seebeck_coefficient_microvolt_per_K": {"300 K": [-680, -482, -287, -105], "600 K": [-751, -553, -355, -160], "900 K": [-787, -588, -390, -193]}, "seebeck_coefficient_with_scattering_by_density_of_states_microvolt_per_K": {"300 K": [-640, -442, -249, -91], "600 K": [-726, -527, -330, -144], "900 K": [-767, -568, -370, -177]}, "seebeck_coefficient_by_axis_microvolt_per_K": {"a": {"300 K": [-670, -471, -276, -103], "600 K": [-751, -553, -355, -166], "900 K": [-795, -597, -399, -204]}, "c": {"300 K": [-699, -501, -303, -106], "600 K": [-751, -552, -353, -151], "900 K": [-774, -576, -377, -174]}}, "conductivity_over_relaxation_time_1e18_per_ohm_m_s": {"300 K": [0.025, 0.25, 2.5, 26], "600 K": [0.025, 0.25, 2.5, 25], "900 K": [0.024, 0.24, 2.4, 23]}, "conductivity_over_relaxation_time_by_axis_1e18_per_ohm_m_s": {"a": {"300 K": [0.023, 0.23, 2.3, 22], "600 K": [0.022, 0.22, 2.2, 22], "900 K": [0.022, 0.22, 2.2, 22]}, "c": {"300 K": [0.028, 0.28, 2.9, 33], "600 K": [0.03, 0.3, 3.0, 30], "900 K": [0.028, 0.28, 2.8, 27]}}, "fermi_level_above_the_conduction_band_bottom_eV": {"300 K": [-0.14, -0.08, -0.01, 0.08], "600 K": [-0.33, -0.21, -0.09, 0.06], "900 K": [-0.54, -0.36, -0.18, 0.03]}, "conductivity_mass_in_electron_masses": {"300 K": [1.1, 1.1, 1.1, 1.1], "600 K": [1.1, 1.1, 1.1, 1.1], "900 K": [1.2, 1.2, 1.2, 1.2]}, "seebeck_mass_in_electron_masses": {"300 K": [4.3, 4.3, 4.2, 3.8], "600 K": [3.7, 3.7, 3.6, 3.3], "900 K": [3.2, 3.2, 3.2, 3.0]}, "highest_power_factor_over_relaxation_time_1e10_W_per_m_K2_s": {"300 K": 31, "600 K": 63, "900 K": 87}, "doping_at_that_power_factor_per_cm3": {"300 K": 5e+20, "600 K": 9e+20, "900 K": 1e+21}, "seebeck_coefficient_at_that_power_factor_microvolt_per_K": {"300 K": -151, "600 K": -166, "900 K": -193}, "gap_of_these_bands_eV": 4.68}, "structure": {"origin_choice": 2, "cell": {"a": 4.107, "c": 9.202}, "sites": [["Pr", "2c", 0.25, 0.25, 0.1282], ["O", "2a", 0.75, 0.25, 0], ["I", "2c", 0.25, 0.25, 0.668]], "relaxed_in": "r²SCAN+rVV10", "starting_structure": "a measured one from the Crystallography Open Database"}, "ground_state": {"method": "r²SCAN+rVV10", "program": "our DFT code", "energy_above_hull_meV_per_atom": 0, "magnetic_order_without_4f_moments": "none"}, "notes_on_the_results": {"notes": ["The bands are r²SCAN's, corrected by a fit to HSE06's own levels at 58 k-points. Near the edges the fit misses a point that is left out of it by about 3 meV, on average.", "The bands have a gap of 4.68 eV, against a gap of 4.07 eV in r²SCAN. The 4f electrons of Pr are held in the core. That leaves out their moments, which would scatter the carriers, and their levels, which may lie in the gap and trap them.", "Within 0.3 eV of their bottom, the conduction bands have minima at a point near k = (0.36, 0.36, 0.06) (4 valleys), at a point near k = (0.5, 0.34, 0) (one valley, 0.04 eV higher) and at Γ (one valley, 0.04 eV higher). Here k is in the reciprocal axes of the conventional cell. Valleys with a barrier of under 15 meV between them count as one. Where two bands cross, the interpolation can make the crossing look like a valley.", "These bands leave out spin–orbit coupling, which our DFT code can't give with the PAW files that we made to hold 4f in the core. It would change the coefficient wherever it splits or moves a band's edge. In VASP's r²SCAN, the bands have a gap of 3.70 eV with it, and a gap of 4.07 eV without.", "The sums count the calculated bands' states within 1.2 eV of the band edges, with BoltzTraP2's limit on the Fermi function's argument (fd._FD_XMAX) set to 60. For the second set, our script finds the mean squared velocity at each energy in bins of 0.005 meV, on up to eight randomly shifted k-meshes.", "BoltzTraP2 interpolated the bands from 1,404 k-points that symmetry leaves distinct, and misses further points near the edges by about 1 meV. The crystal's lattice planes lie up to 9.2 Å apart, so each k-point near a band edge was put on a line of 16 across the zone, at right angles to those planes. As a check, the sums were repeated with lines of half as many, and with a Fourier series that is smoother from one line to the next, each time with other random shifts. That changes the given tables of Seebeck coefficients and conductivities by 1% or less, with a coefficient's size taken as at least 86 μV/K and at most 500.", "The highest power factor is sought among the dopings of 10¹⁷ to 10²¹ per cm³ that give the coefficient the carriers' own sign, and leave the Fermi level within 0.5 eV of the gap. At 900 K it is still rising at one of those limits.", "The remaining notes are on the crystal's structure and ground state.", "The ground state's band edges weren't searched for again with spin–orbit coupling, so its gap with that may be too wide."]}, "run_times": {"this_property": ["Our DFT code, r²SCAN single point, 2 runs (6 atoms): 6 s (64 k-points) and 10 s (256 k-points) on 4 vCPUs (AMD EPYC).", "Our DFT code, r²SCAN single point with band energies, 9 runs (6 atoms, 64 k-points): from 7 s (bands at 7 k-points) to 19 s (bands at 148 k-points) on 4 vCPUs (AMD EPYC), summing to 94 s.", "Gaussian-process model of a hybrid's correction to the bands, 3 runs: 1 to 2 s each on 4 vCPUs, summing to 5 s.", "Our DFT code, HSE06 single point with band energies, 2 runs (6 atoms, 36 k-points, light settings): 85 s (bands at 20 k-points) and 2.6 min (bands at 28 k-points) on 16 vCPUs (AMD EPYC).", "Our DFT code, r²SCAN single point with band energies, 5 runs (6 atoms, 64 k-points): from 9 s (bands at 211 k-points) to 16 s (bands at 212 k-points) on 16 vCPUs (Intel Xeon), summing to 59 s.", "BoltzTraP2, band interpolation and Boltzmann transport, 3 runs (6 atoms, 9 bands): from 17 s (733 irreducible k-points) to 36 s (1,404 irreducible k-points) on 4 vCPUs (AMD EPYC), summing to 79 s.", "BoltzTraP2, band interpolation and search for valleys (6 atoms, 9 bands, 354 irreducible k-points): 4 s on 4 vCPUs (AMD EPYC).", "Together these used 93 vCPU-minutes."]}}